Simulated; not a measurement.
{"formula": "Ba3Si2As4", "space_group": "C2/c", "property": "dielectric response", "method": {"name": "r²SCAN perturbation theory for the field, and r²SCAN+rVV10 finite displacements for the vibrations, at 0 K", "program": "dft", "known_error": "In our tests against measurements, in r²SCAN, electronic permittivities of main-group and closed-shell compounds were typically 4% too high (65 crystals), and static ones under 20 were 4% off (85, mostly measured at room temperature)."}, "notes": ["In our tests on crystals that have gaps under 1.5 eV and no Pb or Bi, the electronic permittivity was up to 40% off.", "The indices and the reflectance, at normal incidence, hold well below the gap and above the vibrations, and the polarisability is by Clausius and Mossotti's relation. A single permittivity is a mean over directions, and the single index and the reflectance follow from the mean electronic permittivity. The principal indices are listed lowest first, and the birefringence is their spread.", "Tensors have x along a and y in the plane of a and b, and a Born tensor is that of the atom at its site's listed position, with a row for each direction of the field. An element's sites are numbered in the structure's order.", "The listed frequencies are harmonic, at Γ and transverse, with each degenerate set given once. Stability away from Γ wasn't calculated."], "caution": "Some of these results are doubtful; see the notes after them.", "values": {"static_permittivity": 18.1, "electronic_permittivity": 8.65, "ionic_permittivity": 9.41, "refractive_index": 2.94, "principal_refractive_indices": [2.878, 2.917, 3.027], "birefringence": 0.149, "reflectance_below_the_gap": 0.243, "electronic_polarisability_Å3_per_formula_unit": 46.6, "static_permittivity_tensor": [[16.7, 0, -1.4], [0, 17.0, 0], [-1.4, 0, 20.5]], "electronic_permittivity_tensor": [[8.5, 0, 0.04], [0, 9.16, 0], [0.04, 0, 8.29]], "born_charges_e": [{"site": "Ba1", "mean": 2.74, "tensor": [[2.6, 0, 0.52], [0, 3.21, 0], [0.3, 0, 2.41]]}, {"site": "Ba2", "mean": 2.68, "tensor": [[2.51, 0, -0.3], [0, 2.89, 0], [-0.13, 0, 2.63]]}, {"site": "Ba3", "mean": 2.72, "tensor": [[3.44, 0, -0.46], [0, 1.83, 0], [-0.66, 0, 2.88]]}, {"site": "Si", "mean": 1.79, "tensor": [[1.23, 0.3, -0.08], [0.5, 2.51, -0.96], [-0.01, -1.1, 1.62]]}, {"site": "As1", "mean": -3.19, "tensor": [[-3.2, -0.59, 0.03], [-0.74, -3.75, 0.32], [0.11, 0.38, -2.63]]}, {"site": "As2", "mean": -2.66, "tensor": [[-2.3, 0.24, 0.17], [0.22, -2.73, 0.22], [0.15, 0.27, -2.95]]}], "infrared_active_frequencies_cm-1": [40, 67, 71, 72, 76, 80, 96, 105, 107, 110, 124, 131, 132, 135, 141, 143, 171, 186, 235, 340, 341, 350, 357, 447], "permittivity_that_each_adds": [1.98, 1.35, 0.67, 0.02, 0.28, 0.62, 0.14, 0.5, 0.67, 0.26, 0.6, 0.13, 0.1, 0.07, 0.25, 0.52, 0.22, 0.0, 0.3, 0.23, 0.47, 0.01, 0.0, 0.0], "other_optical_frequencies_cm-1": [40, 50, 51, 71, 75, 76, 82, 94, 96, 106, 108, 123, 130, 133, 136, 145, 148, 155, 158, 172, 195, 247, 292, 293, 371, 373, 447], "highest_polar_longitudinal_frequency_cm-1": 447}, "structure": {"cell": {"a": 9.566, "b": 17.481, "c": 7.718, "beta": 122.58}, "sites": [["Ba", "4e", 0, 0.0565, 0.25], ["Ba", "4e", 0, 0.5659, 0.25], ["Ba", "4e", 0, 0.8097, 0.25], ["Si", "8f", 0.148, 0.3186, 0.3435], ["As", "8f", 0.2394, 0.4276, 0.2545], ["As", "8f", 0.2455, 0.198, 0.2945]], "relaxed_in": "r²SCAN+rVV10", "starting_structure": "a measured one from the Crystallography Open Database"}, "ground_state": {"method": "r²SCAN+rVV10", "program": "dft", "energy_above_hull_meV_per_atom": 0, "magnetic_order": "none"}, "notes_on_the_results": {"notes": ["The least direct gap is only 1.07 eV in r²SCAN, whose gaps are usually too narrow, so the electronic permittivity and the figures that follow from it may be too large. In our tests r²SCAN's ε∞ was 7% above measurement in GaAs, but 29% in Cu₂O, whose band edge has d states.", "Of the 9.41 that the ions add to the mean permittivity, 1.98 comes from the vibration at 40 cm⁻¹ (kinetic energy 89% Ba) and 1.35 from that at 67 cm⁻¹ (57% Ba and 36% As). The polar vibrations' mean frequency, weighted by what each adds and taken over inverse squares, is 67 cm⁻¹.", "The lowest optical vibration's kinetic energy is 66% Ba and 32% As, and the highest one's 98% Si.", "The structure's symmetry forbids piezoelectricity.", "The remaining notes are on the crystal's structure and ground state.", "At its size, the gap in r²SCAN+rVV10 is typically 20 to 40% too narrow, by our tests, and can be under half the real one."]}, "run_times": {"this_property": ["r²SCAN+rVV10 finite-difference Γ-point phonons with their ground state (18 atoms, 48 k-points): 4.7 min on 16 vCPUs (AMD EPYC).", "r²SCAN DFPT permittivity and Born charges with their ground state (18 atoms, 48 k-points, further k-points of its own for the field's response): 7 s on one H100 GPU.", "Together these used 75 vCPU-minutes and 7 s of an H100."]}}